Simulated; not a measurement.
{"formula": "Fe2Ru3Ir7", "space_group": "Fmmm", "property": "Mössbauer parameters", "of": {"nucleus": "99Ru"}, "method": {"name": "r²SCAN", "program": "dft", "known_error": "In our tests its isomer shifts missed 11 measured ones by 0.06 mm/s on average, of a range of 1.9."}, "notes": ["The parameters are for atoms at rest. Velocities are for the γ ray of 89.4 keV. The coupling is eQVzz, for the excited level's tabulated quadrupole moment Q of +231 mb (Stone, IAEA, INDC(NDS)-0833, 2021). A site's number counts its element's sites in the structure's order.", "The hyperfine field rests on the calculated magnetic order, leaves out its orbital and dipolar parts, which can be as large, and isn't given as a value. In our tests on two oxides, with parallel spins, it was 0.9 and 2.9 times the measured one.", "The isomer shift is against Ru metal, from the density at the nucleus by a straight line that is fitted to the measured shifts of 11 sites. Four of those are complex ions, which we calculated in salts of our own choice. We haven't compared this nucleus's calculated couplings with measured ones.", "Spin–orbit coupling is left out, which can move the gradients at and beside Ir. In our tests it moved some heavy elements' by next to nothing, and Bi's in Bi₂Se₃ by over half.", "The gradients are those of the magnetic state, whose order, uneven filling of the orbitals or slight distortion can give a site a gradient or an asymmetry that the structure's symmetry forbids.", "The remaining notes are on the crystal's structure and ground state.", "r²SCAN puts the magnetic metals Cr, Fe and Co too low in energy beside many of their compounds, so one that has been made can seem unstable, most of all where that element is among its competing phases.", "A non-collinear magnetic order, of which none was calculated, may be lower.", "r²SCAN can give a metal moments that are too large, or that the real one lacks, and can choose the wrong order."], "values": {"sites": {"Ru1": {"isomer_shift_mm_per_s": -0.21, "quadrupole_coupling_mm_per_s": -0.16, "Vzz_1e21_V_per_m2": -2.1, "asymmetry": 0.6, "Vzz_axis": "along c (towards a neighbouring Fe)", "contact_hyperfine_field_T": null}, "Ru2": {"isomer_shift_mm_per_s": -0.15, "quadrupole_coupling_mm_per_s": 0.18, "Vzz_1e21_V_per_m2": 2.3, "asymmetry": 0.49, "Vzz_axis": "along c (along its bonds to Fe and Ir)", "contact_hyperfine_field_T": null}}, "mean_isomer_shift_mm_per_s": -0.17}, "structure": {"cell": {"a": 5.369, "b": 7.614, "c": 16.143}, "sites": [["Fe", "8i", 0, 0, 0.1672], ["Ru", "4a", 0, 0, 0], ["Ru", "8i", 0, 0, 0.3344], ["Ir", "4b", 0, 0, 0.5], ["Ir", "8f", 0.25, 0.25, 0.25], ["Ir", "16j", 0.25, 0.25, 0.0848]], "relaxed_in": "r²SCAN", "starting_structure": "a calculated one from the Alexandria database"}, "ground_state": {"method": "r²SCAN", "program": "dft", "energy_above_hull_meV_per_atom": 44, "magnetic_order": "antiferromagnetic"}, "notes_on_the_results": {"notes": ["At Ru1, a coarser mesh of k-points changes the quadrupole coupling by 0.01 mm/s.", "At Ru1 the calculation gives a contact hyperfine field of zero.", "At Ru2 the calculation gives a contact hyperfine field of size 2.4 T.", "By Löwdin's projections, Ru1's d orbitals hold 7.26 electrons, and dxy + dx²−y² − (dxz + dyz)/2 − dz² is −0.17, with z along the axis of Vzz; Ru2's d orbitals hold 7.29 electrons, and dxy + dx²−y² − (dxz + dyz)/2 − dz² is +0.04, with z along the axis of Vzz. These counts move charge from anions to cations, so they compare only between sites with like neighbours, and to about 0.03 electron. A positive imbalance makes Vzz more positive, but uneven p orbitals, which aren't counted, often outweigh it."]}, "run_times": {"this_property": ["r²SCAN single point with electric field gradients, 2 runs (48 atoms, spin-polarised): 4.0 min (96 k-points) and 9.5 min (192 k-points) on 16 vCPUs.", "r²SCAN single point (48 atoms, 240 k-points, spin-polarised): 17 min on 16 vCPUs (Intel Xeon).", "Together these used 8.2 vCPU-hours."]}}